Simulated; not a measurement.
{"material": "Sc₃RuC₄ on AlP(110)", "family": "metallic compounds on III–V and II–VI semiconductors", "design": {"semiconductor": "AlP", "face": "(110)", "contact": "Sc3RuC4"}, "name": "Sc₃RuC₄ on AlP(110)", "semiconductor": "AlP", "semiconductor_face": "(110)", "contact": "Sc3RuC4", "contact_structure": "relaxed from COD 4302610", "contact_space_group": "Immm", "spin": "none, so any magnetic order is left out", "terminating_element": null, "segregated_element": null, "method": "Periodic cells of alternating semiconductor and contact, each with two interfaces and its own orientation of the contact, which takes the strain. The learned potential PET-MAD chose each cell's endings and arrangement. Our DFT code then relaxed all but the semiconductor's middle in r²SCAN (PAW, 480 eV). A barrier joins r²SCAN's Fermi level to the bulk's HSE06 band edges through the electrostatic potential in that middle, with spin–orbit coupling in the valence edge. It and the interface energy are means of the cell's two interfaces. The interface energy is against the bulk semiconductor and the strained contact, whose strain energy is the learned potential's, at the chemical potentials given, which are in the middle of any range that is left free, and against the pure element for any added atoms. That with no reservoir has each cell at the potentials that favour it least, of those that the two crystals allow. A relaxation has settled once its forces are under 0.12 eV/Å and the next step promises under 0.03 eV, or once they are under 0.35 eV/Å and two steps have gained under 0.03 eV.", "check_against_measurements": {"summary": "This method failed its comparison with measurements on such contacts. Against 47 published barriers of cleanly laid contacts on III–V crystals, nearly all pure metals and two on an antimony-covered face, it was 0.30 eV off (root mean square), and 0.19 eV too low on average. The difference between two contacts on one crystal was 0.22 eV off, which is worse than the 0.17 eV of predicting none, though the difference between two semiconductors under one metal did beat that. These compounds, the ordered alloys and interface energies are unchecked. So these values are this method's, and aren't known to be a real contact's.", "properties": {}}, "notes": ["every interface is clean and at 0 K; the search lets the outer 3 to 4 Å of each crystal mix, which for a reactive metal can take up most or all of the contact, as that may be only 11 Å thick", "the search is short and can miss the lowest arrangement, and the barriers have no image lowering or band bending", "the k-mesh is shifted to leave out the zone's centre, so states at a band's very edge aren't sampled; a negative barrier means that the Fermi level lies in the band, and its size is rough", "VASP supplied the band edges' small steps from the k-mesh to the true extrema, and the spin–orbit shift"], "caution": "Some of these results are doubtful; see the notes after them.", "electron_barrier_eV": 0.51, "hole_barrier_eV": 1.75, "hse06_band_gap_eV": 2.26, "interface_energy_J_per_m2": 0.15, "interface_energy_with_no_reservoir_J_per_m2": 2.07, "values_are": "means over the cells", "cells_without_a_result": 0, "barrier_standard_error_eV": 0.1, "barrier_standard_error_is": "from the 0.14 eV by which such a contact's cells usually scatter", "chemical_potentials_against_the_elements_eV": {"Al": -0.75, "P": -0.75, "Sc": -0.59, "Ru": -1.76, "C": -0.44}, "cells": [{"contact_face": "(101)", "contact_strains_percent": [-0.6, -1.3], "area_angstrom2": 84.7, "formula": "C48Al49P54Ru12Sc45", "electron_barrier_eV": 0.58, "hole_barrier_eV": 1.68, "interface_energy_J_per_m2": 0.27, "rough_electron_barriers_at_the_semiconductors_upper_and_lower_faces_from_the_field_in_its_middle_eV": [0.67, 0.49], "k_mesh": [4, 2, 1], "largest_force_eV_per_angstrom": 0.069, "relaxation_settled": true, "thickest_mixed_layer_angstrom": 0.0, "contact_atoms": 105, "contact_atoms_over_3.6_angstrom_from_the_semiconductors": 73, "structure_from_the_learned_potential": {"lattice_angstrom": [[3.869, 5.472, 0.0], [-11.608, 5.472, 0.0], [1.826, 0.176, 40.053]], "species": ["Sc", "Sc", "Sc", "C", "C", "C", "C", "C", "C", "Ru", "Ru", "Ru", "C", "C", "C", "C", "C", "Sc", "C", "Sc", "Sc", "Sc", "Sc", "Sc", "Sc", "Sc", "Sc", "P", "P", "P", "Al", "P", "P", "P", "P", "Al", "Al", "Al", "Al", "Al", "Al", "Al", "Al", "P", "P", "P", "P", "Al", "P", "Al", "P", "Al", "P", "Al", "P", "Al", "P", "Al", "P", "Al", "P", "Al", "P", "Al", "P", "Al", "P", "Al", "P", "Al", "P", "Al", "P", "Al", "P", "Al", "P", "Al", "P", "Al", "P", "Al", "P", "Al", "P", "Al", "P", "Al", "P", "Al", "P", "Al", "P", "Al", "P", "Al", "P", "Al", "P", "Al", "P", "Al", "P", "P", "P", "P", "Al", "P", "Al", "Al", "Al", "P", "Al", "P", "P", "Al", "Al", "P", "Al", "Al", "Al", "Al", "P", "Al", "P", "P", "P", "P", "P", "P", "Sc", "Sc", "Sc", "Sc", "Sc", "Sc", "Sc", "Sc", "C", "C", "Sc", "C", "C", "C", "C", "Ru", "Ru", "Ru", "C", "C", "C", "C", "C", "C", "Sc", "Sc", "Sc", "Sc", "Sc", "Sc", "Sc", "Sc", "Sc", "C", "C", "C", "C", "C", "C", "Ru", "Ru", "Ru", "C", "C", "C", "C", "C", "C", "Sc", "Sc", "Sc", "Sc", "Sc", "Sc", "Sc", "Sc", "Sc", "C", "C", "C", "C", "C", "C", "Ru", "Ru", "Ru", "C", "C", "C", "C", "C", "C", "Sc", "Sc", "Sc", "Sc", "Sc", "Sc"], "cartesian_positions_angstrom": [[-3.382, 6.913, -15.375], [-0.862, 3.305, -15.318], [-9.958, 5.204, -15.31], [-5.948, 3.268, -14.864], [-7.757, 5.843, -14.824], [0.458, 5.134, -14.696], [1.308, 3.974, -14.672], [-1.275, 7.55, -14.688], [-8.608, 6.982, -14.614], [-5.579, 5.44, -14.501], [-3.073, 1.781, -14.342], [-8.228, 9.016, -13.99], [-2.738, 3.883, -13.997], [-3.525, 5.061, -14.029], [-0.883, 1.431, -13.875], [-5.299, 7.467, -13.873], [-6.148, 8.663, -13.861], [-3.99, 9.318, -13.854], [3.836, 5.687, -13.706], [1.142, 2.125, -13.292], [-1.375, 5.597, -13.251], [1.817, 5.327, -12.739], [-4.955, 3.481, -12.757], [-7.201, 6.68, -12.694], [-1.857, 2.757, -12.064], [-6.42, 10.002, -12.07], [-4.063, 6.773, -12.072], [-7.598, 4.146, -11.474], [0.266, 3.925, -11.38], [-3.272, 4.543, -11.182], [-8.88, 8.715, -11.109], [-9.622, 6.705, -9.886], [-1.856, 7.084, -9.851], [-5.791, 6.976, -9.892], [-2.002, 1.402, -9.777], [-7.944, 10.876, -9.656], [-0.062, 5.51, -9.611], [-7.591, 5.442, -9.56], [-3.731, 5.731, -9.308], [-9.716, 8.141, -7.81], [-1.943, 2.746, -7.791], [-5.806, 8.239, -7.838], [-1.866, 8.258, -7.803], [-0.004, 4.084, -7.729], [-7.773, 9.547, -7.723], [-7.71, 4.085, -7.679], [-3.837, 4.165, -7.602], [-7.726, 5.487, -5.781], [-5.804, 6.877, -5.859], [-3.85, 5.536, -5.724], [-1.902, 6.873, -5.842], [-0.025, -0.005, -5.789], [-9.686, 6.821, -5.839], [0.004, 5.467, -5.795], [-1.941, 1.374, -5.836], [-5.804, 8.208, -3.869], [-7.738, 4.104, -3.869], [-5.804, 2.736, -3.869], [-3.869, 4.104, -3.869], [1.935, 2.736, -3.869], [-7.738, 9.576, -3.869], [-1.935, 2.736, -3.869], [0.0, 4.104, -3.869], [-7.738, 5.472, -1.935], [-5.804, 6.84, -1.935], [-3.869, 5.472, -1.935], [-1.935, 6.84, -1.935], [0.0, 0.0, -1.935], [-9.673, 6.84, -1.935], [0.0, 5.472, -1.935], [-1.935, 1.368, -1.935], [-5.804, 8.208, 0.0], [-7.738, 4.104, 0.0], [-5.804, 2.736, 0.0], [-3.869, 4.104, 0.0], [1.935, 2.736, 0.0], [-7.738, 9.576, 0.0], [-1.935, 2.736, 0.0], [0.0, 4.104, 0.0], [-7.738, 5.472, 1.935], [-5.804, 6.84, 1.935], [-3.869, 5.472, 1.935], [-1.935, 6.84, 1.935], [0.0, 0.0, 1.935], [-9.673, 6.84, 1.935], [0.0, 5.472, 1.935], [-1.935, 1.368, 1.935], [-5.804, 8.208, 3.869], [-7.738, 4.104, 3.869], [-5.804, 2.736, 3.869], [-3.869, 4.104, 3.869], [1.935, 2.736, 3.869], [-7.738, 9.576, 3.869], [-1.935, 2.736, 3.869], [0.0, 4.104, 3.869], [-7.756, 5.46, 5.813], [-5.816, 6.814, 5.762], [-3.862, 5.476, 5.796], [-1.926, 6.838, 5.8], [-0.0, -0.017, 5.833], [-9.68, 6.842, 5.823], [-0.001, 5.453, 5.821], [-1.935, 1.344, 5.78], [-3.84, 4.112, 7.74], [-7.766, 4.073, 7.758], [-0.018, 4.087, 7.783], [-5.84, 8.198, 7.652], [-7.746, 9.588, 7.821], [-1.919, 8.233, 7.7], [-1.936, 2.704, 7.694], [-9.676, 8.203, 7.769], [-5.844, 6.72, 9.479], [-3.82, 5.51, 9.659], [-1.954, 1.319, 9.604], [-1.896, 6.882, 9.643], [-7.812, 5.419, 9.723], [-0.009, 5.433, 9.749], [-9.675, 6.857, 9.731], [-7.734, 10.939, 9.822], [-5.916, 8.111, 11.298], [-5.764, 2.958, 11.414], [-2.029, 2.75, 11.447], [-3.831, 4.307, 11.691], [-9.64, 8.188, 11.698], [-7.853, 4.053, 11.722], [-0.065, 4.118, 11.755], [-7.692, 9.625, 11.855], [-6.192, 6.767, 13.171], [-2.029, 1.191, 13.209], [-1.421, 7.402, 13.459], [-3.521, 6.098, 13.781], [-5.721, 9.554, 13.83], [-0.071, 2.517, 13.798], [-0.085, 5.46, 14.301], [-6.501, 4.044, 14.34], [-8.742, 7.262, 14.45], [-3.266, 3.05, 14.86], [3.069, 5.071, 14.928], [-10.15, 5.633, 15.426], [-2.086, 4.972, 15.445], [-5.879, 6.907, 15.563], [-1.204, 3.821, 15.485], [-4.525, 8.717, 15.562], [0.618, 1.317, 15.595], [-3.742, 7.492, 15.64], [-1.699, 7.121, 15.867], [0.945, 3.47, 16.055], [-8.112, 5.27, 16.165], [-8.577, 8.643, 16.354], [-5.136, 3.702, 16.343], [1.278, 5.572, 16.347], [0.449, 6.738, 16.337], [-5.959, 4.869, 16.463], [-7.781, 7.455, 16.561], [-1.245, 1.926, 16.947], [-3.788, 5.479, 16.982], [-6.473, 9.301, 17.037], [-3.295, 8.639, 17.627], [-9.76, 6.874, 17.638], [-0.746, 5.057, 17.553], [-4.062, 2.643, 18.179], [-6.664, 6.311, 18.349], [2.383, 4.523, 18.228], [-2.731, 4.468, 18.796], [-5.314, 8.132, 18.81], [-0.164, 0.857, 18.819], [-4.502, 6.96, 18.817], [-7.08, 10.636, 18.835], [-1.902, 3.313, 18.78], [-2.38, 6.587, 19.257], [-8.827, 4.782, 19.273], [0.206, 2.968, 19.213], [-0.253, 6.241, 19.617], [-6.698, 4.396, 19.678], [-9.289, 8.085, 19.67], [-5.87, 3.236, 19.655], [-8.473, 6.917, 19.691], [0.568, 5.079, 19.623], [-4.537, 5.044, 20.22], [-7.14, 8.732, 20.258], [-1.97, 1.413, 20.23], [-4.01, 8.179, 20.855], [-10.475, 6.377, 20.871], [-1.424, 4.516, 20.833], [-0.886, 7.632, 21.455], [-7.348, 5.851, 21.498], [1.69, 4.0, 21.483], [-3.427, 3.977, 22.007], [-6.014, 7.67, 22.066], [3.019, 5.809, 22.096], [-5.194, 6.507, 22.053], [-7.762, 10.122, 22.101], [-2.608, 2.806, 22.02], [-3.07, 6.119, 22.433], [-5.626, 9.789, 22.384], [-0.488, 2.444, 22.485], [-0.945, 5.729, 22.862], [-7.403, 3.933, 22.9], [-9.977, 7.576, 22.925], [-2.719, 8.238, 22.903], [-9.156, 6.415, 22.926], [-0.124, 4.57, 22.866], [-5.233, 4.592, 23.381], [-7.806, 8.248, 23.546], [1.204, 6.362, 23.493], [-4.749, 7.756, 24.131], [-11.133, 5.818, 24.169], [-2.152, 3.997, 24.032]]}, "structure_relaxed_in_r2scan": {"lattice_angstrom": [[3.869, 5.472, 0.0], [-11.608, 5.472, 0.0], [1.833, 0.189, 40.098]], "species": ["Sc", "Sc", "Sc", "C", "C", "C", "C", "C", "C", "Ru", "Ru", "Ru", "C", "C", "C", "C", "C", "Sc", "C", "Sc", "Sc", "Sc", "Sc", "Sc", "Sc", "Sc", "Sc", "P", "P", "P", "Al", "P", "P", "P", "P", "Al", "Al", "Al", "Al", "Al", "Al", "Al", "Al", "P", "P", "P", "P", "Al", "P", "Al", "P", "Al", "P", "Al", "P", "Al", "P", "Al", "P", "Al", "P", "Al", "P", "Al", "P", "Al", "P", "Al", "P", "Al", "P", "Al", "P", "Al", "P", "Al", "P", "Al", "P", "Al", "P", "Al", "P", "Al", "P", "Al", "P", "Al", "P", "Al", "P", "Al", "P", "Al", "P", "Al", "P", "Al", "P", "Al", "P", "Al", "P", "P", "P", "P", "Al", "P", "Al", "Al", "Al", "P", "Al", "P", "P", "Al", "Al", "P", "Al", "Al", "Al", "Al", "P", "Al", "P", "P", "P", "P", "P", "P", "Sc", "Sc", "Sc", "Sc", "Sc", "Sc", "Sc", "Sc", "C", "C", "Sc", "C", "C", "C", "C", "Ru", "Ru", "Ru", "C", "C", "C", "C", "C", "C", "Sc", "Sc", "Sc", "Sc", "Sc", "Sc", "Sc", "Sc", "Sc", "C", "C", "C", "C", "C", "C", "Ru", "Ru", "Ru", "C", "C", "C", "C", "C", "C", "Sc", "Sc", "Sc", "Sc", "Sc", "Sc", "Sc", "Sc", "Sc", "C", "C", "C", "C", "C", "C", "Ru", "Ru", "Ru", "C", "C", "C", "C", "C", "C", "Sc", "Sc", "Sc", "Sc", "Sc", "Sc"], "cartesian_positions_angstrom": [[-3.395, 6.894, -15.404], [-0.882, 3.284, -15.347], [-9.96, 5.149, -15.359], [-5.942, 3.271, -14.851], [-7.747, 5.806, -14.83], [0.458, 5.105, -14.71], [1.313, 3.953, -14.69], [-1.252, 7.567, -14.727], [-8.591, 6.946, -14.612], [-5.583, 5.414, -14.486], [-3.078, 1.764, -14.35], [-8.25, 8.982, -13.92], [-2.746, 3.867, -13.988], [-3.526, 5.038, -14.046], [-0.928, 1.403, -13.876], [-5.278, 7.447, -13.944], [-6.131, 8.621, -13.875], [-3.968, 9.295, -13.833], [3.791, 5.659, -13.729], [1.122, 2.11, -13.36], [-1.387, 5.61, -13.301], [1.753, 5.313, -12.76], [-4.923, 3.452, -12.75], [-7.155, 6.684, -12.726], [-1.84, 2.744, -12.102], [-6.433, 10.004, -12.096], [-4.056, 6.76, -12.065], [-7.631, 4.147, -11.464], [0.283, 3.866, -11.349], [-3.233, 4.543, -11.185], [-8.877, 8.692, -11.163], [-9.614, 6.716, -9.87], [-1.858, 7.086, -9.857], [-5.802, 6.966, -9.899], [-2.019, 1.374, -9.79], [-7.941, 10.882, -9.656], [-0.088, 5.495, -9.644], [-7.602, 5.443, -9.562], [-3.735, 5.716, -9.311], [-9.717, 8.149, -7.814], [-1.95, 2.731, -7.814], [-5.809, 8.232, -7.852], [-1.879, 8.251, -7.808], [-0.018, 4.083, -7.743], [-7.773, 9.547, -7.722], [-7.719, 4.087, -7.677], [-3.844, 4.154, -7.602], [-7.728, 5.486, -5.783], [-5.806, 6.88, -5.857], [-3.854, 5.532, -5.73], [-1.909, 6.874, -5.836], [-0.027, -0.004, -5.798], [-9.686, 6.829, -5.836], [-0.005, 5.459, -5.807], [-1.949, 1.375, -5.839], [-5.804, 8.208, -3.869], [-7.738, 4.104, -3.869], [-5.804, 2.736, -3.869], [-3.869, 4.104, -3.869], [1.935, 2.736, -3.869], [-7.738, 9.576, -3.869], [-1.935, 2.736, -3.869], [0.0, 4.104, -3.869], [-7.738, 5.472, -1.935], [-5.804, 6.84, -1.935], [-3.869, 5.472, -1.935], [-1.935, 6.84, -1.935], [0.0, 0.0, -1.935], [-9.673, 6.84, -1.935], [0.0, 5.472, -1.935], [-1.935, 1.368, -1.935], [-5.804, 8.208, 0.0], [-7.738, 4.104, 0.0], [-5.804, 2.736, 0.0], [-3.869, 4.104, 0.0], [1.935, 2.736, 0.0], [-7.738, 9.576, 0.0], [-1.935, 2.736, 0.0], [0.0, 4.104, 0.0], [-7.738, 5.472, 1.935], [-5.804, 6.84, 1.935], [-3.869, 5.472, 1.935], [-1.935, 6.84, 1.935], [0.0, 0.0, 1.935], [-9.673, 6.84, 1.935], [0.0, 5.472, 1.935], [-1.935, 1.368, 1.935], [-5.804, 8.208, 3.869], [-7.738, 4.104, 3.869], [-5.804, 2.736, 3.869], [-3.869, 4.104, 3.869], [1.935, 2.736, 3.869], [-7.738, 9.576, 3.869], [-1.935, 2.736, 3.869], [0.0, 4.104, 3.869], [-7.759, 5.465, 5.818], [-5.814, 6.821, 5.764], [-3.858, 5.48, 5.8], [-1.925, 6.85, 5.798], [-0.002, -0.015, 5.842], [-9.682, 6.849, 5.819], [-0.005, 5.455, 5.826], [-1.937, 1.348, 5.782], [-3.833, 4.127, 7.741], [-7.768, 4.088, 7.762], [-0.02, 4.097, 7.784], [-5.841, 8.209, 7.659], [-7.753, 9.594, 7.831], [-1.915, 8.251, 7.704], [-1.934, 2.704, 7.707], [-9.684, 8.205, 7.774], [-5.84, 6.726, 9.478], [-3.798, 5.542, 9.655], [-1.954, 1.32, 9.62], [-1.885, 6.924, 9.648], [-7.824, 5.439, 9.734], [-0.017, 5.444, 9.756], [-9.697, 6.858, 9.721], [-7.74, 10.928, 9.857], [-5.889, 8.09, 11.314], [-5.764, 3.014, 11.411], [-2.028, 2.771, 11.451], [-3.811, 4.334, 11.67], [-9.654, 8.126, 11.738], [-7.862, 4.083, 11.726], [-0.052, 4.102, 11.734], [-7.696, 9.585, 11.887], [-6.2, 6.741, 13.172], [-2.042, 1.202, 13.204], [-1.408, 7.38, 13.396], [-3.47, 6.062, 13.818], [-5.726, 9.531, 13.832], [-0.092, 2.521, 13.789], [-0.061, 5.448, 14.307], [-6.535, 3.958, 14.399], [-8.759, 7.253, 14.464], [-3.245, 3.012, 14.905], [3.085, 5.097, 14.931], [-10.148, 5.626, 15.508], [-2.048, 4.964, 15.477], [-5.872, 6.869, 15.545], [-1.169, 3.812, 15.508], [-4.548, 8.696, 15.621], [0.657, 1.329, 15.584], [-3.736, 7.492, 15.649], [-1.666, 7.123, 15.787], [0.986, 3.457, 16.02], [-8.111, 5.261, 16.135], [-8.572, 8.613, 16.392], [-5.141, 3.688, 16.375], [1.291, 5.556, 16.362], [0.456, 6.716, 16.368], [-5.963, 4.856, 16.484], [-7.761, 7.43, 16.54], [-1.231, 1.927, 16.987], [-3.764, 5.484, 17.043], [-6.45, 9.28, 17.094], [-3.278, 8.585, 17.679], [-9.755, 6.871, 17.676], [-0.752, 5.054, 17.595], [-4.062, 2.617, 18.218], [-6.644, 6.286, 18.357], [2.371, 4.515, 18.256], [-2.728, 4.458, 18.834], [-5.309, 8.121, 18.849], [-0.164, 0.843, 18.849], [-4.483, 6.936, 18.858], [-7.076, 10.624, 18.852], [-1.9, 3.293, 18.813], [-2.394, 6.55, 19.399], [-8.822, 4.77, 19.305], [0.198, 2.943, 19.303], [-0.262, 6.221, 19.663], [-6.702, 4.384, 19.693], [-9.274, 8.067, 19.693], [-5.872, 3.214, 19.69], [-8.458, 6.895, 19.707], [0.57, 5.056, 19.663], [-4.546, 5.027, 20.262], [-7.129, 8.715, 20.283], [-1.978, 1.399, 20.257], [-4.008, 8.165, 20.892], [-10.466, 6.365, 20.898], [-1.416, 4.499, 20.868], [-0.883, 7.622, 21.49], [-7.34, 5.836, 21.514], [1.705, 3.992, 21.505], [-3.426, 3.965, 22.055], [-6.018, 7.649, 22.101], [3.026, 5.803, 22.106], [-5.185, 6.481, 22.082], [-7.748, 10.112, 22.111], [-2.601, 2.795, 22.048], [-3.061, 6.101, 22.454], [-5.621, 9.781, 22.38], [-0.468, 2.449, 22.455], [-0.929, 5.724, 22.894], [-7.411, 3.923, 22.929], [-9.974, 7.57, 22.948], [-2.708, 8.218, 22.922], [-9.15, 6.402, 22.953], [-0.104, 4.564, 22.895], [-5.243, 4.578, 23.416], [-7.813, 8.242, 23.559], [1.225, 6.356, 23.504], [-4.752, 7.761, 24.127], [-11.116, 5.802, 24.176], [-2.126, 3.996, 24.049]]}}, {"contact_face": "(001)", "contact_strains_percent": [-0.6, -4.6], "area_angstrom2": 42.3, "formula": "C24Al24P29Ru6Sc26", "electron_barrier_eV": 0.43, "hole_barrier_eV": 1.82, "interface_energy_J_per_m2": 0.03, "rough_electron_barriers_at_the_semiconductors_upper_and_lower_faces_from_the_field_in_its_middle_eV": [0.36, 0.51], "k_mesh": [6, 4, 1], "largest_force_eV_per_angstrom": 0.268, "relaxation_settled": true, "thickest_mixed_layer_angstrom": 2.1, "contact_atoms": 56, "contact_atoms_over_3.6_angstrom_from_the_semiconductors": 39, "structure_from_the_learned_potential": {"lattice_angstrom": [[0.0, 5.472, 0.0], [-7.738, 0.0, 0.0], [3.873, -1.931, 41.646]], "species": ["C", "C", "C", "C", "C", "C", "Sc", "Sc", "Sc", "Sc", "Sc", "P", "Sc", "P", "Sc", "Al", "P", "P", "Al", "P", "Al", "Al", "P", "Al", "P", "Al", "P", "Al", "P", "Al", "P", "Al", "P", "Al", "P", "Al", "P", "Al", "P", "Al", "P", "Al", "P", "Al", "P", "Al", "P", "Al", "P", "Al", "P", "P", "P", "Al", "Al", "Al", "Al", "P", "P", "P", "P", "Al", "Al", "Sc", "P", "P", "P", "Sc", "Sc", "Sc", "Sc", "Sc", "Sc", "C", "C", "C", "C", "C", "C", "Ru", "Ru", "Ru", "Sc", "Sc", "Sc", "C", "C", "C", "C", "C", "C", "Sc", "Sc", "Sc", "Sc", "Sc", "Sc", "C", "C", "C", "C", "C", "C", "Ru", "Ru", "Ru", "Sc", "Sc", "Sc"], "cartesian_positions_angstrom": [[-4.321, 3.322, -14.939], [-1.666, 5.154, -14.842], [-0.829, 4.022, -14.818], [-6.834, 1.446, -14.805], [-6.037, 0.29, -14.803], [-3.545, 2.208, -14.715], [-1.311, 1.87, -14.251], [-3.849, 5.44, -14.229], [-6.411, 3.577, -14.016], [-1.314, 4.72, -12.546], [-6.381, 0.848, -12.521], [-0.637, 2.353, -11.866], [-3.505, 2.129, -11.802], [-4.106, 4.695, -11.725], [-6.496, 3.666, -10.652], [-0.174, 0.474, -9.959], [-5.684, 1.412, -9.714], [-2.201, 1.51, -9.575], [-3.86, 5.415, -9.456], [0.022, 4.168, -7.968], [-5.851, 2.71, -7.676], [-1.916, 2.797, -7.67], [-3.907, 4.047, -7.593], [-3.862, 0.047, -5.749], [-5.836, 1.341, -5.789], [0.009, -0.062, -5.864], [-1.891, 1.36, -5.802], [-1.935, 2.736, -3.869], [-3.869, 4.104, -3.869], [-5.804, 2.736, -3.869], [0.0, 4.104, -3.869], [0.0, 0.0, -1.935], [-1.935, 1.368, -1.935], [-3.869, 0.0, -1.935], [-5.804, 1.368, -1.935], [-5.804, 2.736, 0.0], [0.0, 4.104, 0.0], [-1.935, 2.736, 0.0], [-3.869, 4.104, 0.0], [-3.869, 0.0, 1.935], [-5.804, 1.368, 1.935], [0.0, 0.0, 1.935], [-1.935, 1.368, 1.935], [-1.935, 2.736, 3.869], [-3.869, 4.104, 3.869], [-5.804, 2.736, 3.869], [0.0, 4.104, 3.869], [-0.008, 0.008, 5.788], [-1.935, 1.374, 5.829], [-3.869, 0.002, 5.782], [-5.81, 1.365, 5.82], [-3.875, 4.069, 7.684], [-0.011, 4.124, 7.732], [-1.921, 2.735, 7.777], [-5.834, 2.744, 7.753], [-3.899, 5.539, 9.504], [-7.714, 5.435, 9.687], [-5.823, 1.41, 9.726], [-1.947, 1.391, 9.766], [-4.079, 4.46, 11.529], [-0.127, 3.886, 11.566], [-5.751, 2.841, 11.657], [-2.367, 2.855, 11.989], [-1.784, 5.652, 12.134], [-5.264, 2.397, 13.969], [-0.005, 0.909, 14.055], [-2.537, 4.411, 14.241], [-0.028, 3.624, 14.696], [-5.078, 5.228, 14.733], [-2.56, 1.723, 14.869], [-5.157, 2.58, 16.531], [0.013, 0.802, 16.587], [-2.553, 4.427, 16.69], [-5.538, 0.424, 17.145], [-4.76, 4.744, 17.154], [-0.35, 4.104, 17.179], [-7.301, 2.963, 17.175], [-2.984, 2.256, 17.21], [-2.15, 1.134, 17.223], [-1.253, 5.36, 18.904], [-6.421, 1.702, 18.875], [-3.873, 3.495, 18.888], [-1.264, 2.614, 18.884], [-6.424, 4.433, 18.868], [-3.858, 0.772, 18.874], [-0.385, 4.102, 20.504], [-5.547, 0.451, 20.503], [-2.973, 2.274, 20.501], [-2.151, 1.117, 20.505], [-7.305, 2.942, 20.501], [-4.733, 4.761, 20.504], [-2.563, 4.431, 21.277], [0.022, 0.784, 21.277], [-5.142, 2.603, 21.277], [0.016, 3.517, 22.753], [-5.138, 5.342, 22.758], [-2.561, 1.696, 22.754], [-0.387, 1.361, 23.517], [-5.542, 3.185, 23.523], [-2.969, 5.019, 23.528], [-2.156, 3.856, 23.524], [-7.308, 0.203, 23.529], [-4.722, 2.029, 23.538], [-1.291, 2.586, 25.134], [-6.433, 4.424, 25.146], [-3.818, 0.81, 25.168], [-1.272, 5.322, 25.162], [-6.422, 1.69, 25.156], [-3.836, 3.526, 25.178]]}, "structure_relaxed_in_r2scan": {"lattice_angstrom": [[0.0, 5.472, 0.0], [-7.738, 0.0, 0.0], [3.611, -1.847, 41.576]], "species": ["C", "C", "C", "C", "C", "C", "Sc", "Sc", "Sc", "Sc", "Sc", "P", "Sc", "P", "Sc", "Al", "P", "P", "Al", "P", "Al", "Al", "P", "Al", "P", "Al", "P", "Al", "P", "Al", "P", "Al", "P", "Al", "P", "Al", "P", "Al", "P", "Al", "P", "Al", "P", "Al", "P", "Al", "P", "Al", "P", "Al", "P", "P", "P", "Al", "Al", "Al", "Al", "P", "P", "P", "P", "Al", "Al", "Sc", "P", "P", "P", "Sc", "Sc", "Sc", "Sc", "Sc", "Sc", "C", "C", "C", "C", "C", "C", "Ru", "Ru", "Ru", "Sc", "Sc", "Sc", "C", "C", "C", "C", "C", "C", "Sc", "Sc", "Sc", "Sc", "Sc", "Sc", "C", "C", "C", "C", "C", "C", "Ru", "Ru", "Ru", "Sc", "Sc", "Sc"], "cartesian_positions_angstrom": [[-3.955, 3.171, -14.749], [-1.397, 5.086, -14.866], [-0.554, 3.962, -14.822], [-6.522, 1.394, -14.801], [-5.726, 0.234, -14.789], [-3.145, 2.042, -14.796], [-0.952, 1.8, -14.285], [-3.574, 5.329, -14.211], [-6.132, 3.54, -13.951], [-1.02, 4.689, -12.605], [-6.144, 0.835, -12.529], [-0.435, 2.334, -11.892], [-3.356, 2.365, -12.365], [-4.035, 4.776, -11.736], [-6.329, 3.66, -10.68], [-0.308, 0.268, -9.841], [-5.934, 1.332, -9.599], [-2.249, 1.592, -9.745], [-3.944, 5.564, -9.475], [-0.08, 4.155, -7.881], [-5.93, 2.708, -7.666], [-2.004, 2.767, -7.753], [-3.982, 4.065, -7.68], [-3.907, 0.017, -5.793], [-5.866, 1.344, -5.765], [-0.047, -0.037, -5.852], [-1.962, 1.372, -5.823], [-1.935, 2.736, -3.869], [-3.869, 4.104, -3.869], [-5.804, 2.736, -3.869], [0.0, 4.104, -3.869], [0.0, 0.0, -1.935], [-1.935, 1.368, -1.935], [-3.869, 0.0, -1.935], [-5.804, 1.368, -1.935], [-5.804, 2.736, 0.0], [0.0, 4.104, 0.0], [-1.935, 2.736, 0.0], [-3.869, 4.104, 0.0], [-3.869, 0.0, 1.935], [-5.804, 1.368, 1.935], [0.0, 0.0, 1.935], [-1.935, 1.368, 1.935], [-1.935, 2.736, 3.869], [-3.869, 4.104, 3.869], [-5.804, 2.736, 3.869], [0.0, 4.104, 3.869], [-0.016, 0.002, 5.803], [-1.944, 1.376, 5.83], [-3.876, -0.003, 5.795], [-5.817, 1.366, 5.82], [-3.888, 4.066, 7.694], [-0.025, 4.112, 7.743], [-1.938, 2.72, 7.798], [-5.844, 2.731, 7.77], [-3.92, 5.5, 9.548], [-7.749, 5.431, 9.698], [-5.841, 1.39, 9.733], [-1.972, 1.38, 9.781], [-4.061, 4.403, 11.563], [-0.122, 3.908, 11.591], [-5.77, 2.825, 11.648], [-2.316, 2.842, 12.038], [-1.787, 5.647, 12.185], [-5.631, 2.215, 13.97], [0.071, 0.977, 14.077], [-2.569, 4.328, 14.266], [-0.036, 3.72, 14.867], [-5.044, 5.25, 14.868], [-2.467, 1.704, 14.948], [-5.105, 2.609, 16.548], [0.066, 0.838, 16.629], [-2.516, 4.454, 16.706], [-5.489, 0.464, 17.17], [-4.718, 4.765, 17.188], [-0.327, 4.146, 17.214], [-7.262, 2.998, 17.184], [-2.936, 2.277, 17.22], [-2.1, 1.145, 17.24], [-1.214, 5.379, 18.896], [-6.376, 1.727, 18.866], [-3.828, 3.527, 18.875], [-1.224, 2.638, 18.866], [-6.384, 4.457, 18.853], [-3.812, 0.803, 18.858], [-0.342, 4.125, 20.493], [-5.5, 0.483, 20.487], [-2.929, 2.301, 20.489], [-2.112, 1.137, 20.492], [-7.266, 2.958, 20.488], [-4.694, 4.782, 20.488], [-2.518, 4.454, 21.255], [0.064, 0.806, 21.256], [-5.099, 2.633, 21.257], [0.058, 3.536, 22.738], [-5.097, 5.371, 22.738], [-2.517, 1.718, 22.729], [-0.354, 1.381, 23.498], [-5.505, 3.217, 23.495], [-2.917, 5.04, 23.504], [-2.115, 3.866, 23.503], [-7.274, 0.22, 23.492], [-4.687, 2.054, 23.498], [-1.25, 2.603, 25.134], [-6.401, 4.446, 25.101], [-3.775, 0.831, 25.115], [-1.231, 5.36, 25.145], [-6.393, 1.714, 25.116], [-3.796, 3.546, 25.133]]}}], "notes_on_the_results": {"notes": ["in cells 1 and 2 the two interfaces together are rich in the semiconductor's anions, as the search could choose among a face's endings and add atoms; a real contact with fewer to draw on could have another barrier", "in 1 of its 2 cells the two crystals have mixed, so the interface isn't abrupt: the barrier there is that of the mixed layer found, and not of the contact's own crystal and face, and the interface energy includes the heat of that reaction, as far as this thin cell and short search let it go", "the search could add or remove atoms at the chemical potentials given, as if from a reservoir, and the interface energy includes what that gained; had the two crystals been their only source, with pure elements left over, the same cells would give 2.07 J/m², or less if those elements reacted in turn"]}, "run_times": ["structure search with the learned potential PET-MAD, 5 runs (95 to 208 atoms): 437 to 1,400 s each on 16 vCPUs (AMD EPYC, Intel Xeon).", "r²SCAN relaxation in our DFT code, 2 runs (109 to 208 atoms): 241 to 354 s each on 16 vCPUs (Intel Xeon).", "r²SCAN single point in our DFT code (208 atoms): 1,318 s on 16 vCPUs (Intel Xeon).", "r²SCAN single point in our DFT code (109 atoms): 132 s on 16 vCPUs (Intel Xeon)."]}